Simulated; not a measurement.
{"formula": "Na3BN2", "space_group": "P2_1/c", "property": "band gap", "method": {"name": "HSE06, without phonons or spin–orbit coupling, but for the values that name the coupling", "program": "our DFT code", "known_error": "In our tests on 150 semiconductors to which it gave 1 to 4 eV, HSE06 missed the measured gap by 0.3 eV on average, and was up to about 1 eV too narrow in ionic ones."}, "notes": ["Coordinates of k are in the reciprocal axes of the conventional cell."], "structure": {"cell": {"a": 5.679, "b": 7.887, "c": 7.819, "beta": 111.3}, "sites": [["Na", "4e", 0.24, 0.0206, 0.378], ["Na", "4e", 0.2513, 0.032, 0.9917], ["Na", "4e", 0.258, 0.7084, 0.1865], ["B", "4e", 0.2141, 0.178, 0.6764], ["N", "4e", 0.0097, 0.2204, 0.1296], ["N", "4e", 0.4173, 0.075, 0.7236]], "relaxed_in": "r²SCAN", "starting_structure": "a measured one from the Crystallography Open Database"}, "values": {"band_gap_eV": 2.89, "gap_type": "indirect", "valence_top_at": "zone-boundary point k = (0.5, 0, 0)", "conduction_bottom_at": "Γ", "least_direct_gap_eV": 3.04, "least_direct_gap_at": "Γ", "band_gap_with_spin_orbit_eV": 2.89}, "ground_state": {"method": "r²SCAN", "program": "our DFT code", "energy_above_hull_meV_per_atom": 0, "band_gap_eV": 2.2, "magnetic_order": "none"}, "notes_on_the_results": {"notes": ["Spin–orbit coupling doesn't change the gap in r²SCAN on this structure, and so is taken not to change HSE06's.", "The remaining notes are on the crystal's structure and ground state.", "Only estimates put some other structures of this formula higher, so one may still be lower. They rest on stored DFT results in ABINIT's r²SCAN and our DFT code's r²SCAN+rVV10, shifted by a fit to the scale of our DFT code's r²SCAN. Only the shift depends on structures that a learned potential relaxed."]}, "run_times": {"this_property": ["Our DFT code, HSE06 single point with band energies (24 atoms, 36 k-points, bands at 6 k-points): 42 s on 16 vCPUs (AMD EPYC).", "Our DFT code, r²SCAN+SOC single point with band energies (24 atoms, 36 k-points, with a search for the band edges over many further k-points): 14 s on 16 vCPUs (AMD EPYC).", "Together these used 15 vCPU-minutes.", "Of these, the runs added for a study of the band edges with spin–orbit coupling (methods run: r²SCAN+SOC) used 3.7 vCPU-minutes.", "A calculation may also rest on runs that weren't added for it."]}}